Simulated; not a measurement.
{"series": "Al in elemental metals, on the host's site", "what_changes": "the host", "about": "These values are gathered from the members' own records, and the series may have further members that aren't given here. A pair of members is compared in the methods that have both. The methods disagree on it if two put it in opposite orders, each by more than any stated margin, and it's otherwise too close to tell if one is within that margin. Signs are counted likewise. A percentage is null where the mean size is within the margin. Agreement between methods doesn't show that they're right.", "quantities": [{"quantity": "the solution energy from the guest's element, with the replaced atom going to its own pure element, in eV", "methods_and_checks": [{"for": ["Ti", "Cu", "Zr", "Nb", "Mo", "Ru", "Rh", "Ag", "Hf", "Ta", "W", "β-W", "Re", "Os", "Ir", "Au"], "about": "Calculated in the DFT code at 0 K, at r²SCAN's structures, which began from a learned potential's search. The other methods are single points. These solution energies haven't been checked against measurements."}, {"for": ["V", "Ni", "Pd", "Pt"], "about": "The other methods are single points. These solution energies haven't been checked against measurements."}], "members": [{"member": "Ti", "r²SCAN": -0.98, "PBEsol": -0.89, "RPBE": -0.87, "optB86b-vdW": -0.88}, {"member": "V"}, {"member": "Ni"}, {"member": "Cu", "r²SCAN": -0.73, "PBEsol": -0.69, "RPBE": -0.63, "optB86b-vdW": -0.66}, {"member": "Zr", "r²SCAN": -0.86, "PBEsol": -0.87, "RPBE": -0.79, "optB86b-vdW": -0.85}, {"member": "Nb", "r²SCAN": -0.83, "PBEsol": -0.67, "RPBE": -0.69, "optB86b-vdW": -0.66}, {"member": "Mo", "r²SCAN": -0.64, "PBEsol": -0.61, "RPBE": -0.56, "optB86b-vdW": -0.59}, {"member": "Ru", "r²SCAN": -0.77, "PBEsol": -0.63, "RPBE": -0.71, "optB86b-vdW": -0.64}, {"member": "Rh", "r²SCAN": -2.0, "PBEsol": -1.81, "RPBE": -1.85, "optB86b-vdW": -1.82}, {"member": "Pd"}, {"member": "Ag", "r²SCAN": -0.13, "PBEsol": -0.64, "RPBE": -0.05, "optB86b-vdW": -0.34}, {"member": "Hf", "r²SCAN": -0.67, "PBEsol": -0.63, "RPBE": -0.58, "optB86b-vdW": -0.61}, {"member": "Ta", "r²SCAN": -0.45, "PBEsol": -0.19, "RPBE": -0.31, "optB86b-vdW": -0.18}, {"member": "W", "r²SCAN": -0.05, "PBEsol": 0.01, "RPBE": 0.01, "optB86b-vdW": 0.02}, {"member": "β-W", "r²SCAN": 0.08, "PBEsol": 0.12, "RPBE": 0.16, "optB86b-vdW": 0.15}, {"member": "Re", "r²SCAN": -0.17, "PBEsol": 0.03, "RPBE": -0.06, "optB86b-vdW": 0.03}, {"member": "Os", "r²SCAN": -0.16, "PBEsol": -0.01, "RPBE": -0.1, "optB86b-vdW": -0.06}, {"member": "Ir", "r²SCAN": -1.67, "PBEsol": -1.55, "RPBE": -1.59, "optB86b-vdW": -1.55}, {"member": "Pt"}, {"member": "Au", "r²SCAN": -0.77, "PBEsol": -1.14, "RPBE": -0.75, "optB86b-vdW": -0.91}]}, {"quantity": "the migration barrier of the guest and a vacancy as a pair, along the easiest direction, in eV", "methods_and_checks": [{"for": ["Ti", "Cu", "Zr", "Nb", "Mo", "Ru", "Rh", "Ag", "Hf", "Ta", "W", "β-W", "Re", "Os", "Ir", "Au"], "about": "Calculated in the DFT code at 0 K, at r²SCAN's structures, which began from a learned potential's search. The other methods are single points. In metals, solutes' activation energies by vacancies were on average 6% off the measured ones, and their differences 74%. That misses our mark for the differences."}, {"for": ["V", "Ni", "Pd", "Pt"], "about": "The other methods are single points. In metals, solutes' activation energies by vacancies were on average 6% off the measured ones, and their differences 74%. That misses our mark for the differences."}], "members": [{"member": "Ti", "r²SCAN": 0.97, "PBEsol": 0.86, "RPBE": 0.87, "optB86b-vdW": 0.82}, {"member": "V"}, {"member": "Ni"}, {"member": "Cu", "r²SCAN": 0.77, "PBEsol": 0.79, "RPBE": 0.65, "optB86b-vdW": 0.71}, {"member": "Zr", "r²SCAN": 1.13, "PBEsol": 1.07, "RPBE": 1.01, "optB86b-vdW": 1.01}, {"member": "Nb", "r²SCAN": 0.94, "PBEsol": 0.74, "RPBE": 0.74, "optB86b-vdW": 0.72}, {"member": "Mo", "r²SCAN": 1.48, "PBEsol": 1.35, "RPBE": 1.31, "optB86b-vdW": 1.3}, {"member": "Ru", "r²SCAN": 2.1, "PBEsol": 2.2, "RPBE": 1.94, "optB86b-vdW": 2.07}, {"member": "Rh", "r²SCAN": 1.63, "PBEsol": 1.84, "RPBE": 1.5, "optB86b-vdW": 1.66}, {"member": "Pd"}, {"member": "Ag", "r²SCAN": 0.51, "PBEsol": 0.58, "RPBE": 0.47, "optB86b-vdW": 0.5}, {"member": "Hf", "r²SCAN": 1.09, "PBEsol": 1.04, "RPBE": 1.0, "optB86b-vdW": 0.98}, {"member": "Ta", "r²SCAN": 0.95, "PBEsol": 0.86, "RPBE": 0.83, "optB86b-vdW": 0.85}, {"member": "W", "r²SCAN": 2.12, "PBEsol": 1.96, "RPBE": 1.88, "optB86b-vdW": 1.93}, {"member": "β-W", "r²SCAN": 2.9, "PBEsol": 2.73, "RPBE": 2.68, "optB86b-vdW": 2.65}, {"member": "Re", "r²SCAN": 1.71, "PBEsol": 1.77, "RPBE": 1.64, "optB86b-vdW": 1.7}, {"member": "Os", "r²SCAN": 3.05, "PBEsol": 3.1, "RPBE": 2.85, "optB86b-vdW": 2.92}, {"member": "Ir", "r²SCAN": 2.38, "PBEsol": 2.53, "RPBE": 2.22, "optB86b-vdW": 2.31}, {"member": "Pt"}, {"member": "Au", "r²SCAN": 0.33, "PBEsol": 0.48, "RPBE": 0.34, "optB86b-vdW": 0.34}]}, {"quantity": "the activation energy with equilibrium vacancies, in eV", "methods_and_checks": [{"for": ["Ti", "Cu", "Zr", "Nb", "Mo", "Ru", "Rh", "Ag", "Hf", "Ta", "W", "β-W", "Re", "Os", "Ir", "Au"], "about": "Calculated in the DFT code at 0 K, at r²SCAN's structures, which began from a learned potential's search. The other methods are single points. In metals, solutes' activation energies by vacancies were on average 6% off the measured ones, and their differences 74%. That misses our mark for the differences."}, {"for": ["V", "Ni", "Pd", "Pt"], "about": "The other methods are single points. In metals, solutes' activation energies by vacancies were on average 6% off the measured ones, and their differences 74%. That misses our mark for the differences."}], "members": [{"member": "Ti", "r²SCAN": 3.28, "PBEsol": 3.04, "RPBE": 2.93, "optB86b-vdW": 2.97}, {"member": "V"}, {"member": "Ni"}, {"member": "Cu", "r²SCAN": 1.87, "PBEsol": 1.95, "RPBE": 1.57, "optB86b-vdW": 1.78}, {"member": "Zr", "r²SCAN": 3.43, "PBEsol": 3.26, "RPBE": 3.08, "optB86b-vdW": 3.19}, {"member": "Nb", "r²SCAN": 3.42, "PBEsol": 3.34, "RPBE": 3.09, "optB86b-vdW": 3.25}, {"member": "Mo", "r²SCAN": 4.52, "PBEsol": 4.31, "RPBE": 4.04, "optB86b-vdW": 4.16}, {"member": "Ru", "r²SCAN": 4.71, "PBEsol": 4.98, "RPBE": 4.37, "optB86b-vdW": 4.75}, {"member": "Rh", "r²SCAN": 3.49, "PBEsol": 3.94, "RPBE": 3.22, "optB86b-vdW": 3.64}, {"member": "Pd"}, {"member": "Ag", "r²SCAN": 1.31, "PBEsol": 1.62, "RPBE": 1.04, "optB86b-vdW": 1.45}, {"member": "Hf", "r²SCAN": 3.61, "PBEsol": 3.39, "RPBE": 3.24, "optB86b-vdW": 3.3}, {"member": "Ta", "r²SCAN": 3.72, "PBEsol": 3.76, "RPBE": 3.41, "optB86b-vdW": 3.66}, {"member": "W", "r²SCAN": 5.49, "PBEsol": 5.19, "RPBE": 4.91, "optB86b-vdW": 5.02}, {"member": "β-W", "r²SCAN": 6.57, "PBEsol": 6.4, "RPBE": 6.05, "optB86b-vdW": 6.17}, {"member": "Re", "r²SCAN": 4.79, "PBEsol": 5.05, "RPBE": 4.58, "optB86b-vdW": 4.83}, {"member": "Os", "r²SCAN": 5.94, "PBEsol": 6.18, "RPBE": 5.57, "optB86b-vdW": 5.86}, {"member": "Ir", "r²SCAN": 4.1, "PBEsol": 4.44, "RPBE": 3.76, "optB86b-vdW": 4.11}, {"member": "Pt"}, {"member": "Au", "r²SCAN": 0.7, "PBEsol": 1.1, "RPBE": 0.58, "optB86b-vdW": 0.91}]}, {"quantity": "the binding energy of the lowest pair of the guest and a vacancy, positive where they attract, in eV", "methods_and_checks": [{"for": ["Ti", "Cu", "Zr", "Nb", "Mo", "Ru", "Rh", "Ag", "Hf", "Ta", "W", "β-W", "Re", "Os", "Ir", "Au"], "about": "Calculated in the DFT code at 0 K, at r²SCAN's structures, which began from a learned potential's search. The other methods are single points. In metals, solutes' activation energies by vacancies were on average 6% off the measured ones, and their differences 74%. That misses our mark for the differences."}, {"for": ["V", "Ni", "Pd", "Pt"], "about": "The other methods are single points. In metals, solutes' activation energies by vacancies were on average 6% off the measured ones, and their differences 74%. That misses our mark for the differences."}], "members": [{"member": "Ti", "r²SCAN": 0.02, "PBEsol": 0.03, "RPBE": 0.03, "optB86b-vdW": 0.03}, {"member": "V"}, {"member": "Ni"}, {"member": "Cu", "r²SCAN": 0.05, "PBEsol": 0.09, "RPBE": 0.04, "optB86b-vdW": 0.07}, {"member": "Zr", "r²SCAN": -0.02, "PBEsol": -0.01, "RPBE": -0.01, "optB86b-vdW": -0.01}, {"member": "Nb", "r²SCAN": 0.31, "PBEsol": 0.27, "RPBE": 0.27, "optB86b-vdW": 0.27}, {"member": "Mo", "r²SCAN": 0.07, "PBEsol": 0.02, "RPBE": 0.06, "optB86b-vdW": 0.04}, {"member": "Ru", "r²SCAN": 0.22, "PBEsol": 0.26, "RPBE": 0.22, "optB86b-vdW": 0.25}, {"member": "Rh", "r²SCAN": -0.01, "PBEsol": 0.08, "RPBE": 0.04, "optB86b-vdW": 0.06}, {"member": "Pd"}, {"member": "Ag", "r²SCAN": 0.04, "PBEsol": -0.05, "RPBE": 0.06, "optB86b-vdW": 0.0}, {"member": "Hf", "r²SCAN": 0.0, "PBEsol": 0.0, "RPBE": 0.0, "optB86b-vdW": 0.0}, {"member": "Ta", "r²SCAN": 0.4, "PBEsol": 0.38, "RPBE": 0.37, "optB86b-vdW": 0.37}, {"member": "W", "r²SCAN": 0.24, "PBEsol": 0.18, "RPBE": 0.22, "optB86b-vdW": 0.18}, {"member": "β-W", "r²SCAN": 0.09, "PBEsol": 0.08, "RPBE": 0.09, "optB86b-vdW": 0.08}, {"member": "Re", "r²SCAN": 0.17, "PBEsol": 0.21, "RPBE": 0.18, "optB86b-vdW": 0.2}, {"member": "Os", "r²SCAN": 0.38, "PBEsol": 0.4, "RPBE": 0.36, "optB86b-vdW": 0.37}, {"member": "Ir", "r²SCAN": -0.06, "PBEsol": -0.07, "RPBE": -0.06, "optB86b-vdW": -0.04}, {"member": "Pt"}, {"member": "Au", "r²SCAN": 0.06, "PBEsol": 0.03, "RPBE": 0.05, "optB86b-vdW": 0.04}]}]}